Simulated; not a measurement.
{"material": "amorphous SiO₂/largely crystalline HfO₂ with an oxide layer of 75% Ge and 25% Al", "family": "dipole layers between amorphous silica and largely crystalline hafnia", "design": {"dopant": "Ge", "codopant": "Al", "share": 25}, "added_cations_1e14_per_cm2": {"Al": 1.81, "Ge": 5.44}, "method": "Learned potentials made this structure. NEP89 quenched the two films, and PET-MAD relaxed them, and then, with every mass set to 25 u, melted the middle of the stack at 5000 K, held it at 3200 K for 4.5 ps, cooled it to 1400 K in 9 ps and then to 100 K, and relaxed it. r²SCAN at 500 eV (PAW, Γ point, dipole correction) then relaxed it for up to 12 steps, towards 0.12 eV/Å. Atoms tagged 0 stayed where the potentials put them, and those tagged 2 moved as one body. The undoped stacks' and crystalline oxides' values were calculated beforehand in the DFT code, with the same PAW files. A threshold shift is the vacuum step of a blank, which is the same stack with a layer of HfO₂, less this stack's.", "check_against_measurements": "This method missed its check: for six elements, differences between mean shifts were 0.32 V off, where 0.25 was allowed and predicting no change gives 0.44. That supports a large change's direction, and not its size. The other quantities are unchecked. Measured with Al alone, in other stacks: +40 mV for each 10¹⁴/cm² (Suarez-Segovia et al., IEEE Electron Device Letters), and +0.12 V for 0.56 nm of its oxide (Zheng et al., IEEE Transactions on Electron Devices, 2022). No measured shift was compared for Ge.", "limits": "There is no silicon channel, gate metal or fixed charge, and the layer was put at the interface by hand. The potentials have no explicit long-range electrostatics. PET-MAD's energies favour large dipoles more than r²SCAN's do, so it probably exaggerates differences between layers. The slab's free faces can set its gap. The melt's height is fixed by an assumed volume for each oxide, which the added thickness mostly repeats.", "note": "This is one small glass. Its step scatters from glass to glass by 0.6 to 1.2 V, depending on the layer, so only the mean of many is a prediction. A state's shares are as the DFT code divides it among the atoms, and another division would give other shares.", "zero_of_the_shifts": "The blank only adds HfO₂ to HfO₂, which should shift nothing, yet its vacuum step lies 0.26 ± 0.05 V from that of the stack with no layer, for an unknown cause. So the zero of these shifts is unsure by about that much, and those from the blank were mostly more negative than the measured ones.", "threshold_shift_of_all_cells_V": {"mean": 0.017, "standard_error": 0.077, "cells": 126, "mean_from_the_stack_with_no_layer": 0.277}, "r2SCAN": {"vacuum_step_hafnia_less_silica_eV": -1.659, "slab_gap_eV": 3.513, "highest_filled_state_shares": {"O": 0.95, "Si": 0.01, "Hf": 0.03, "Al": 0.01, "Ge": 0.01}, "lowest_empty_state_shares": {"O": 0.4, "Si": 0.0, "Hf": 0.6, "Al": 0.0, "Ge": 0.0}, "threshold_shift_V": 0.015, "largest_force_left_eV_per_angstrom": 0.612, "dopants": {"Al": {"effective_coordination_number": 3.89, "oxygen_bond_angstrom": 1.769, "share_of_its_oxygens_on_Si": 0.12, "share_of_its_oxygens_on_Hf": 0.62}, "Ge": {"effective_coordination_number": 4.08, "oxygen_bond_angstrom": 1.768, "share_of_its_oxygens_on_Si": 0.33, "share_of_its_oxygens_on_Hf": 0.48}}, "Si_O_Si_bridges": 41, "oxygens_on_one_Si": 13, "O_O_bonds": 0}, "structure_from_the_learned_potentials": {"cell_angstrom": [10.5, 10.5, 29.0], "elements": "O Si Si O O Si Si O O Si O O Si O O O O O Si O O O O O O O O O Si O O Si O O O Si Si O O O Si O O O Si O O Si O O Si Si Si O Si O O O O Si O O Si Si Si O Si Si O O O O O O Hf O Hf Hf O O O O Hf Hf O Hf O O O O O O Hf Hf O O Hf Hf O O Hf O O Hf Hf O O O O Hf Hf O O Hf O O Hf O O O O O Hf O O Hf O Hf O Hf O O O O Hf O O O Hf O O O O Hf Al O O O Ge O Ge Ge Al Ge O Ge O Ge O O O O O O O O O", "tags": "01110100000101101000111101010101000000001111011110100011100101011101100111221122212122111222121122112212222111121121112212121211122222121122112111111111111111111111111", "positions_angstrom": [[0.079, 10.281, 7.676], [8.081, 3.687, 12.775], [7.158, 6.006, 10.807], [0.44, 3.387, 9.89], [1.404, 2.57, 7.472], [6.925, 3.691, 8.995], [5.028, 10.358, 7.04], [2.867, 2.865, 5.362], [10.083, 4.404, 7.695], [9.795, 4.608, 6.084], [2.537, 8.238, 8.444], [6.847, 2.686, 12.419], [1.362, 2.436, 5.85], [9.146, 9.299, 11.908], [5.188, 1.023, 10.926], [9.0, 10.304, 5.516], [8.208, 7.2, 10.628], [5.268, 10.115, 8.619], [1.043, 3.939, 8.272], [8.203, 4.44, 5.733], [8.733, 9.194, 9.235], [5.771, 6.614, 11.339], [1.646, 2.083, 12.128], [0.774, 8.947, 10.207], [4.459, 1.349, 6.736], [5.262, 10.062, 15.555], [0.972, 0.906, 5.46], [3.073, 6.7, 11.883], [0.024, 10.211, 6.038], [1.486, 4.692, 11.912], [4.045, 9.175, 6.507], [5.368, 2.067, 12.182], [6.815, 3.069, 7.516], [0.403, 8.743, 5.517], [2.076, 5.134, 7.877], [9.358, 0.05, 8.728], [3.682, 5.298, 8.099], [0.218, 3.483, 5.323], [10.279, 6.094, 5.634], [7.656, 1.917, 5.397], [4.285, 3.796, 10.317], [1.232, 6.415, 9.995], [7.792, 5.007, 11.875], [2.796, 3.193, 9.959], [0.621, 7.326, 6.257], [4.104, 5.283, 9.662], [8.34, 4.117, 14.295], [5.346, 10.07, 10.26], [6.738, 9.46, 10.826], [2.228, 7.192, 6.046], [3.972, 0.112, 16.35], [4.264, 2.882, 6.208], [7.805, 0.562, 6.262], [8.265, 0.832, 7.807], [9.491, 2.546, 10.427], [5.582, 3.133, 9.665], [6.989, 5.278, 9.334], [6.435, 10.212, 6.258], [4.238, 3.925, 7.465], [1.573, 6.271, 11.584], [4.31, 6.599, 7.345], [0.523, 7.182, 12.399], [3.308, 7.849, 7.055], [1.673, 3.298, 11.151], [1.136, 7.793, 9.127], [9.784, 1.025, 9.975], [7.058, 3.302, 5.945], [8.188, 8.797, 10.704], [4.422, 3.42, 11.877], [5.545, 3.432, 5.328], [0.199, 7.421, 7.842], [9.374, 2.933, 11.98], [4.081, 4.566, 17.027], [5.151, 7.335, 16.2], [4.222, 3.71, 22.151], [0.34, 3.713, 23.625], [7.368, 9.648, 19.606], [6.249, 7.259, 17.753], [5.638, 5.465, 21.668], [3.108, 5.46, 21.863], [2.782, 0.209, 23.674], [2.526, 6.879, 15.233], [6.886, 1.96, 23.251], [3.101, 4.624, 18.678], [8.359, 5.461, 21.863], [6.887, 8.959, 23.251], [10.437, 7.989, 17.671], [8.184, 6.725, 16.188], [7.007, 0.96, 19.172], [8.031, 7.209, 23.675], [5.591, 3.713, 23.623], [5.635, 1.963, 21.666], [1.292, 1.952, 19.6], [1.637, 8.958, 23.253], [9.359, 9.435, 15.517], [7.579, 6.195, 18.876], [1.636, 5.459, 23.254], [4.223, 7.211, 22.152], [1.3, 9.844, 12.968], [9.833, 7.054, 20.053], [1.636, 1.96, 23.251], [0.341, 0.213, 23.624], [2.97, 2.535, 18.669], [9.474, 3.71, 22.151], [9.473, 7.212, 22.151], [0.34, 7.215, 23.627], [0.386, 1.964, 21.668], [1.702, 10.421, 19.503], [3.245, 9.482, 17.242], [0.405, 8.722, 19.474], [6.426, 4.943, 19.778], [3.109, 8.959, 21.863], [4.966, 6.032, 18.949], [10.162, 5.243, 19.006], [8.032, 0.209, 23.674], [1.468, 5.362, 17.526], [6.217, 1.201, 15.012], [4.524, 3.779, 20.082], [2.781, 7.207, 23.676], [3.108, 1.962, 21.862], [6.581, 3.357, 18.594], [8.358, 8.961, 21.863], [1.649, 1.049, 13.882], [2.782, 3.71, 23.677], [0.028, 1.409, 14.752], [9.472, 0.211, 22.15], [4.326, 0.337, 20.077], [5.07, 1.95, 19.092], [9.323, 10.108, 19.937], [4.222, 0.211, 22.15], [5.59, 0.215, 23.624], [0.388, 5.465, 21.669], [8.359, 1.962, 21.861], [5.59, 7.214, 23.627], [3.463, 9.24, 19.128], [0.387, 8.964, 21.667], [1.253, 4.11, 19.644], [4.227, 9.018, 10.806], [6.887, 5.459, 23.253], [5.637, 8.964, 21.668], [2.226, 7.774, 19.541], [9.146, 4.335, 17.29], [8.033, 3.709, 23.676], [8.45, 2.533, 18.085], [9.046, 0.624, 15.178], [4.747, 5.412, 14.268], [8.063, 1.505, 16.456], [4.642, 8.149, 13.535], [4.246, 4.106, 15.341], [5.596, 3.072, 15.333], [4.223, 6.997, 14.793], [0.339, 8.872, 11.947], [8.964, 5.124, 15.636], [9.054, 8.211, 16.64], [5.522, 8.671, 19.006], [1.623, 5.438, 15.728], [10.284, 1.877, 18.444], [4.498, 7.667, 11.873], [0.042, 5.605, 15.122], [9.032, 3.889, 19.942], [4.758, 1.208, 17.313], [2.883, 0.802, 15.391], [2.47, 3.983, 15.034], [7.767, 0.707, 14.019], [7.763, 8.795, 17.829], [8.255, 3.068, 9.611], [4.87, 1.3, 13.465]]}, "structure_after_r2SCAN": {"cell_angstrom": [10.5, 10.5, 29.0], "elements": "O Si Si O O Si Si O O Si O O Si O O O O O Si O O O O O O O O O Si O O Si O O O Si Si O O O Si O O O Si O O Si O O Si Si Si O Si O O O O Si O O Si Si Si O Si Si O O O O O O Hf O Hf Hf O O O O Hf Hf O Hf O O O O O O Hf Hf O O Hf Hf O O Hf O O Hf Hf O O O O Hf Hf O O Hf O O Hf O O O O O Hf O O Hf O Hf O Hf O O O O Hf O O O Hf O O O O Hf Al O O O Ge O Ge Ge Al Ge O Ge O Ge O O O O O O O O O", "tags": "01110100000101101000111101010101000000001111011110100011100101011101100111221122212122111222121122112212222111121121112212121211122222121122112111111111111111111111111", "positions_angstrom": [[0.079, 10.281, 7.676], [8.035, 3.503, 12.693], [7.212, 5.919, 10.804], [0.389, 3.365, 9.873], [1.404, 2.57, 7.472], [6.915, 3.62, 9.008], [5.028, 10.358, 7.04], [2.867, 2.865, 5.362], [10.083, 4.404, 7.695], [9.795, 4.608, 6.084], [2.537, 8.238, 8.444], [6.76, 2.578, 12.296], [1.362, 2.436, 5.85], [9.203, 9.249, 11.903], [5.053, 0.878, 11.08], [9.0, 10.304, 5.516], [8.202, 7.167, 10.663], [5.268, 10.115, 8.619], [1.043, 3.939, 8.272], [8.203, 4.44, 5.733], [8.753, 9.176, 9.236], [5.79, 6.442, 11.293], [1.574, 1.95, 12.004], [0.806, 8.906, 10.21], [4.459, 1.349, 6.736], [5.132, 9.678, 14.883], [0.972, 0.906, 5.46], [3.054, 6.564, 11.712], [0.024, 10.211, 6.038], [1.434, 4.611, 11.887], [4.045, 9.175, 6.507], [5.246, 2.072, 12.174], [6.815, 3.069, 7.516], [0.403, 8.743, 5.517], [2.076, 5.134, 7.877], [9.358, 0.05, 8.728], [3.682, 5.298, 8.099], [0.218, 3.483, 5.323], [10.279, 6.094, 5.634], [7.656, 1.917, 5.397], [4.233, 3.729, 10.213], [1.143, 6.36, 9.972], [7.84, 4.878, 11.852], [2.724, 3.183, 9.86], [0.621, 7.326, 6.257], [4.128, 5.243, 9.64], [8.247, 3.741, 14.232], [5.343, 9.991, 10.282], [6.783, 9.483, 10.81], [2.228, 7.192, 6.046], [3.984, -0.558, 15.981], [4.264, 2.882, 6.208], [7.805, 0.562, 6.262], [8.265, 0.832, 7.807], [9.494, 2.48, 10.4], [5.552, 3.034, 9.633], [7.03, 5.2, 9.328], [6.435, 10.212, 6.258], [4.238, 3.925, 7.465], [1.526, 6.19, 11.555], [4.31, 6.599, 7.345], [0.558, 7.145, 12.417], [3.308, 7.849, 7.055], [1.643, 3.225, 11.117], [1.138, 7.759, 9.126], [9.829, 0.978, 9.965], [7.058, 3.302, 5.945], [8.219, 8.772, 10.71], [4.304, 3.361, 11.766], [5.545, 3.432, 5.328], [0.199, 7.421, 7.842], [9.345, 2.774, 11.961], [3.662, 3.981, 16.531], [5.323, 6.583, 15.984], [4.359, 2.822, 21.861], [0.477, 2.825, 23.335], [7.518, 8.788, 19.373], [6.52, 6.395, 17.448], [5.775, 4.577, 21.378], [3.245, 4.572, 21.573], [2.919, -0.679, 23.384], [2.602, 6.044, 15.01], [7.023, 1.071, 22.961], [3.183, 3.75, 18.413], [8.496, 4.572, 21.573], [7.024, 8.071, 22.961], [10.619, 7.582, 17.309], [8.416, 6.066, 16.057], [7.172, 0.101, 18.972], [8.168, 6.321, 23.385], [5.728, 2.825, 23.333], [5.772, 1.075, 21.376], [1.468, 1.082, 19.306], [1.774, 8.07, 22.963], [9.26, 8.821, 15.1], [7.788, 5.349, 18.699], [1.774, 4.571, 22.964], [4.36, 6.322, 21.862], [1.402, 9.836, 12.905], [10.048, 6.23, 19.725], [1.774, 1.071, 22.961], [0.478, -0.675, 23.334], [3.145, 1.694, 18.32], [9.611, 2.822, 21.861], [9.61, 6.324, 21.861], [0.477, 6.327, 23.337], [0.523, 1.076, 21.378], [1.919, 9.579, 19.192], [3.437, 8.661, 16.802], [0.614, 7.924, 19.182], [6.554, 4.099, 19.495], [3.246, 8.071, 21.573], [5.163, 5.09, 18.52], [10.308, 4.392, 18.812], [8.169, -0.679, 23.384], [1.428, 4.605, 17.414], [6.28, 0.769, 15.032], [4.631, 2.914, 19.799], [2.918, 6.319, 23.386], [3.245, 1.074, 21.572], [6.753, 2.468, 18.427], [8.496, 8.073, 21.573], [1.641, 1.057, 13.918], [2.92, 2.821, 23.387], [-0.075, 1.04, 14.676], [9.609, -0.677, 21.86], [4.499, -0.566, 19.784], [5.24, 1.079, 18.866], [9.482, 9.266, 19.689], [4.359, -0.677, 21.86], [5.727, -0.674, 23.334], [0.525, 4.577, 21.379], [8.496, 1.073, 21.571], [5.727, 6.325, 23.337], [3.687, 8.393, 18.691], [0.524, 8.075, 21.377], [1.442, 3.197, 19.432], [4.304, 8.866, 10.837], [7.024, 4.571, 22.963], [5.774, 8.075, 21.378], [2.45, 6.957, 19.167], [9.254, 3.532, 17.127], [8.17, 2.821, 23.386], [8.632, 1.706, 17.916], [9.013, 0.052, 14.862], [4.859, 4.643, 14.06], [8.059, 0.7, 16.308], [4.672, 7.524, 13.563], [4.335, 3.226, 14.982], [5.783, 2.582, 15.745], [4.304, 6.199, 14.642], [0.411, 8.844, 11.952], [9.145, 4.457, 15.546], [9.198, 7.658, 16.334], [5.712, 7.76, 18.723], [1.842, 4.554, 15.609], [10.474, 1.009, 18.145], [4.507, 7.457, 11.847], [0.246, 4.709, 14.994], [9.211, 2.955, 19.71], [4.962, 0.275, 17.08], [2.785, 0.298, 15.362], [2.493, 3.065, 14.635], [7.69, 0.423, 13.792], [7.901, 8.067, 17.553], [8.215, 2.946, 9.621], [4.683, 1.677, 13.637]]}, "run_times": ["melt and quench of 2 cells with the learned potential PET-MAD, 64 runs (167 atoms): 1,915 to 5,042 s each on 4 vCPUs (AMD EPYC, Intel Xeon).", "r²SCAN relaxation, 128 runs (167 atoms): 102 to 1,306 s each on 16 vCPUs (AMD EPYC, Intel Xeon).", "HSE06 single point, 4 runs (167 atoms): 376 to 426 s each on 16 vCPUs (AMD EPYC)."]}